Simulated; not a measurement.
{"material": "amorphous Ti₀.₈Si₀.₂O₂ on SiGe", "family": "amorphous insulators on silicon, germanium and other cubic channels", "design": {"channel": "SiGe", "host": "Ti", "guest": "Si", "share": 0.2, "nitrogen": 0}, "what": "one periodic stack of amorphous Ti₀.₈Si₀.₂O₂ and SiGe(001), with two interfaces", "formula": "Ti32Ge44O96Si52", "method": "A stack is periodic, with two abrupt interfaces on SiGe(001), and has no native oxide, interlayer, hydrogen or fixed charge. The insulator has just enough extra anions to take the electrons of the faces' cut bonds. The channel is an unstrained, ordered cell of eight atoms, and not a random alloy. The insulator was melted and quenched between the faces by the learned potential PET-MAD, with every mass set to 25 u, under restraints that keep the channel whole, its back bonds free of anions, the anions apart and the film unpolarised. Then r²SCAN relaxed it for up to about eight steps at one k-point, with the channel's inner planes held, and lined up the two sides by the potentials at their atoms. The insulator's edges are medians over 6 cells of the glass alone, which PET-MAD quenched and r²SCAN relaxed. They are from PBE0 with 1/ε∞ of exact exchange, in one snapshot of PET-MAD's zero-point and 300 K vibrations. The channel's edges are HSE06's at r²SCAN's lattice, with the valence edge raised as spin–orbit coupling raises r²SCAN's. The code is our DFT code, but for the channel's lattice and spin–orbit shift and the glass's ε∞, which are VASP's.", "check_against_measurements": {"summary": "This method failed its check, against internal photoemission from one group on 12 channels and photoemission from seven groups on silicon. Between channels, a change in the insulator's conduction edge over the channel's valence edge was 0.68 eV off (root mean square), where 0.5 was allowed and predicting no change gives 0.70. A change of insulator was 0.69 eV off for electrons, against 0.64, and 0.87 for holes, against 0.92. Without silica, both were about twice as far off as predicting no change. Against internal photoemission, the conduction edges of insulators other than silica lay 0.5 eV too low on silicon, on average, and 0.5 eV too high on germanium. Barriers for holes were 0.7 eV too high on average, and Al₂O₃'s and HfO₂'s on silicon 0.9 to 2.3 eV too high. Nine of the alloy channels weren't compared, SiGe among them. The channel's gap, which the barrier for electrons subtracts, is unchecked, as are the density, the permittivity and the bonds.", "properties": {}}, "caveats": ["The potential feels no long-range field, and it sets where the ions near the interface end up, and so the interface's dipole. Melting eight pairs again in r²SCAN moved their mean barriers by up to 0.7 eV, and the standard errors leave that out.", "A stack has a gap if r²SCAN gives it over 0.3 eV at its one k-point. The others are averaged in, and the mean is unsound if they are the majority.", "By our own rule, a cell is partly crystallised if its cations' strongest Bragg peak is over half a perfect crystal's. Glassy ones have 0.15 to 0.4 of it, and some lie between.", "The hybrid's gaps of these glasses can miss those of real films by about 2 eV either way. Silica's is 9.9 eV against a measured 8.9 (Afanas'ev and Stesmans, 2000)."], "this_stack": {"electron_barrier_ev": 0.818, "hole_barrier_ev": 3.557, "r2scan_gap_at_one_k_point_ev": 0.827}, "mean_of_all_stacks": {"electron_barrier_ev": 0.762, "hole_barrier_ev": 3.614, "percent_with_a_gap": 100.0}, "partly_crystallised": false, "strongest_bragg_peak_of_the_cations": 0.195, "mean_atom_of_the_channel_faces": {"bonds_to_insulator_anions": 2.0, "bonds_to_insulator_cations": 0.0, "bonds_along_the_face": 0.0, "share_with_under_four_bonds": 0.0}, "largest_force_left_ev_angstrom": 0.073, "quench_ps": 14.1, "structure_from_learned_potential": {"lattice_angstrom": [[11.106, 0.0, 0.0], [0.0, 11.106, 0.0], [0.0, 0.0, 31.459]], "sites_fractional": [["Si", 0.9768, 0.9728, 0.4399], ["Ge", 0.2506, 0.2799, 0.4447], ["Si", 0.0132, 0.5182, 0.4414], ["Ge", 0.227, 0.7275, 0.4388], ["Si", 0.5252, 0.0256, 0.4413], ["Ge", 0.7386, 0.2363, 0.4416], ["Si", 0.4746, 0.4792, 0.4432], ["Ge", 0.7576, 0.7748, 0.4366], ["Si", 0.1157, 0.3822, 0.396], ["Ge", 0.3718, 0.1274, 0.402], ["Si", 0.1167, 0.8727, 0.3964], ["Ge", 0.3796, 0.6213, 0.3971], ["Si", 0.6178, 0.377, 0.3995], ["Ge", 0.883, 0.1248, 0.3977], ["Si", 0.6159, 0.8846, 0.3946], ["Ge", 0.8748, 0.6243, 0.3976], ["Si", 0.0032, 0.25, 0.3534], ["Ge", 0.2466, 0.0017, 0.3554], ["Si", 0.0001, 0.7468, 0.3526], ["Ge", 0.2472, 0.5012, 0.3525], ["Si", 0.4993, 0.2489, 0.3549], ["Ge", 0.7493, 0.0046, 0.3526], ["Si", 0.5011, 0.7496, 0.3534], ["Ge", 0.744, 0.4993, 0.3546], ["Si", 0.1223, 0.125, 0.3089], ["Ge", 0.3778, 0.375, 0.3089], ["Si", 0.1223, 0.625, 0.3089], ["Ge", 0.3778, 0.875, 0.3089], ["Si", 0.6223, 0.125, 0.3089], ["Ge", 0.8778, 0.375, 0.3089], ["Si", 0.6223, 0.625, 0.3089], ["Ge", 0.8778, 0.875, 0.3089], ["Si", 0.0027, 0.0, 0.2648], ["Ge", 0.2472, 0.25, 0.2648], ["Si", 0.0027, 0.5, 0.2648], ["Ge", 0.2472, 0.75, 0.2648], ["Si", 0.5027, 0.0, 0.2648], ["Ge", 0.7472, 0.25, 0.2648], ["Si", 0.5027, 0.5, 0.2648], ["Ge", 0.7472, 0.75, 0.2648], ["Si", 0.1223, 0.375, 0.2206], ["Ge", 0.3778, 0.125, 0.2206], ["Si", 0.1223, 0.875, 0.2206], ["Ge", 0.3778, 0.625, 0.2206], ["Si", 0.6223, 0.375, 0.2206], ["Ge", 0.8778, 0.125, 0.2206], ["Si", 0.6223, 0.875, 0.2206], ["Ge", 0.8778, 0.625, 0.2206], ["Si", 0.0027, 0.25, 0.1765], ["Ge", 0.2472, 0.0, 0.1765], ["Si", 0.0027, 0.75, 0.1765], ["Ge", 0.2472, 0.5, 0.1765], ["Si", 0.5027, 0.25, 0.1765], ["Ge", 0.7472, 0.0, 0.1765], ["Si", 0.5027, 0.75, 0.1765], ["Ge", 0.7472, 0.5, 0.1765], ["Si", 0.1223, 0.125, 0.1324], ["Ge", 0.3778, 0.375, 0.1324], ["Si", 0.1223, 0.625, 0.1324], ["Ge", 0.3778, 0.875, 0.1324], ["Si", 0.6223, 0.125, 0.1324], ["Ge", 0.8778, 0.375, 0.1324], ["Si", 0.6223, 0.625, 0.1324], ["Ge", 0.8778, 0.875, 0.1324], ["Si", 0.9979, 0.0037, 0.0887], ["Ge", 0.2525, 0.2487, 0.0881], ["Si", 0.9973, 0.5022, 0.0878], ["Ge", 0.2509, 0.7428, 0.0889], ["Si", 0.5037, 0.0035, 0.0866], ["Ge", 0.744, 0.2535, 0.0886], ["Si", 0.5074, 0.4935, 0.0861], ["Ge", 0.7497, 0.748, 0.0868], ["Si", 0.1205, 0.3721, 0.0479], ["Ge", 0.3852, 0.1365, 0.0401], ["Si", 0.1149, 0.8683, 0.0494], ["Ge", 0.3833, 0.6169, 0.0432], ["Si", 0.6239, 0.3669, 0.0395], ["Ge", 0.8768, 0.1367, 0.0457], ["Si", 0.6247, 0.8727, 0.0433], ["Ge", 0.8784, 0.6275, 0.04], ["Si", 0.0211, 0.2369, 0.002], ["Ge", 0.2579, 0.9794, 0.0102], ["Si", 0.0307, 0.7333, 0.9994], ["Ge", 0.2272, 0.5118, 0.0029], ["Si", 0.5316, 0.228, 0.9897], ["Ge", 0.7396, 0.0203, 0.0035], ["Si", 0.4719, 0.7743, 0.003], ["Ge", 0.743, 0.5018, 0.995], ["O", 0.0067, 0.3949, 0.5627], ["O", 0.7333, 0.3163, 0.7726], ["O", 0.9943, 0.7977, 0.6205], ["Ti", 0.2765, 0.184, 0.6717], ["Ti", 0.1874, 0.4843, 0.6769], ["O", 0.4785, 0.761, 0.9517], ["O", 0.5483, 0.1031, 0.7323], ["O", 0.0174, 0.5348, 0.7983], ["O", 0.0545, 0.4801, 0.8928], ["O", 0.7007, 0.8537, 0.8016], ["O", 0.4854, 0.9238, 0.5766], ["Ti", 0.5262, 0.0409, 0.5382], ["O", 0.7932, 0.2725, 0.493], ["O", 0.3747, 0.3791, 0.4543], ["Ti", 0.6291, 0.6246, 0.5214], ["Ti", 0.1777, 0.6035, 0.778], ["Ti", 0.8914, 0.5046, 0.8983], ["O", 0.1332, 0.1021, 0.6737], ["Ti", 0.9528, 0.0827, 0.6936], ["O", 0.1287, 0.4676, 0.731], ["O", 0.9677, 0.2561, 0.7071], ["O", 0.0396, 0.0178, 0.4834], ["O", 0.5797, 0.8695, 0.7273], ["O", 0.7074, 0.1076, 0.8031], ["Ti", 0.7745, 0.0431, 0.5987], ["O", 0.7654, 0.7176, 0.7353], ["Ti", 0.549, 0.7876, 0.5952], ["O", 0.4652, 0.4675, 0.8031], ["O", 0.3352, 0.5947, 0.7543], ["O", 0.113, 0.6196, 0.4527], ["Ti", 0.3589, 0.1033, 0.8265], ["O", 0.8671, 0.8836, 0.4532], ["O", 0.4777, 0.9745, 0.4861], ["O", 0.68, 0.0439, 0.5466], ["Ti", 0.9054, 0.4564, 0.6175], ["Ti", 0.7651, 0.7271, 0.8435], ["O", 0.5503, 0.6847, 0.7765], ["Ti", 0.6929, 0.1627, 0.7433], ["O", 0.882, 0.5988, 0.5974], ["O", 0.8674, 0.393, 0.8536], ["O", 0.6278, 0.1207, 0.9832], ["Si", 0.4101, 0.2615, 0.5902], ["O", 0.0513, 0.0471, 0.9043], ["O", 0.2063, 0.0658, 0.839], ["Ti", 0.6105, 0.688, 0.9299], ["O", 0.2371, 0.9709, 0.9536], ["O", 0.2066, 0.7288, 0.5804], ["Ti", 0.8904, 0.6481, 0.7662], ["O", 0.5666, 0.4991, 0.7285], ["O", 0.2501, 0.4425, 0.9528], ["O", 0.5203, 0.3449, 0.6096], ["O", 0.6707, 0.2799, 0.6948], ["O", 0.3516, 0.2543, 0.8029], ["O", 0.8702, 0.141, 0.8513], ["O", 0.8884, 0.0626, 0.6441], ["Ti", 0.8483, 0.7653, 0.5919], ["O", 0.3299, 0.0727, 0.7101], ["O", 0.6877, 0.7319, 0.4847], ["O", 0.9027, 0.8322, 0.5439], ["Si", 0.1287, 0.8316, 0.6052], ["Ti", 0.994, 0.9712, 0.538], ["O", 0.6257, 0.6894, 0.8726], ["Ti", 0.1913, 0.957, 0.7064], ["O", 0.279, 0.7612, 0.4908], ["Ti", 0.3026, 0.673, 0.5383], ["O", 0.732, 0.7771, 0.9503], ["O", 0.7692, 0.4465, 0.6588], ["O", 0.2255, 0.2016, 0.9312], ["Ti", 0.6727, 0.3134, 0.6298], ["O", 0.3683, 0.1619, 0.6257], ["Ti", 0.0524, 0.1136, 0.8508], ["O", 0.0254, 0.9371, 0.7136], ["O", 0.3391, 0.8415, 0.7094], ["O", 0.236, 0.5275, 0.529], ["O", 0.1829, 0.2853, 0.4963], ["O", 0.6818, 0.6959, 0.5739], ["O", 0.02, 0.3148, 0.9577], ["O", 0.2259, 0.4572, 0.8202], ["Ti", 0.854, 0.3911, 0.5256], ["O", 0.1041, 0.2708, 0.8668], ["O", 0.128, 0.6311, 0.987], ["O", 0.9048, 0.0804, 0.562], ["Ti", 0.9904, 0.3745, 0.743], ["Ti", 0.0716, 0.8427, 0.7804], ["Si", 0.6501, 0.781, 0.7589], ["Ti", 0.4536, 0.9711, 0.7383], ["O", 0.8192, 0.8978, 0.8701], ["O", 0.1227, 0.9461, 0.5732], ["O", 0.0121, 0.2917, 0.793], ["O", 0.9876, 0.7996, 0.9564], ["O", 0.4682, 0.6853, 0.5536], ["O", 0.2652, 0.6294, 0.6679], ["O", 0.7798, 0.6032, 0.8082], ["Ti", 0.0485, 0.4065, 0.8342], ["O", 0.6312, 0.2824, 0.8672], ["O", 0.8214, 0.9933, 0.9559], ["O", 0.6265, 0.1253, 0.4537], ["O", 0.4483, 0.1342, 0.8743], ["O", 0.1738, 0.7376, 0.8098], ["O", 0.9566, 0.4544, 0.4823], ["Ti", 0.7112, 0.4256, 0.7182], ["O", 0.4562, 0.1873, 0.5491], ["O", 0.2867, 0.3358, 0.5792], ["O", 0.9891, 0.9979, 0.8078], ["O", 0.5183, 0.5443, 0.4858], ["Si", 0.477, 0.5637, 0.7642], ["Si", 0.3581, 0.3885, 0.8242], ["Ti", 0.7592, 0.2594, 0.8317], ["O", 0.7929, 0.3509, 0.587], ["O", 0.2159, 0.8562, 0.6475], ["Si", 0.1501, 0.08, 0.9405], ["O", 0.0586, 0.702, 0.7446], ["O", 0.8163, 0.0688, 0.7287], ["O", 0.0844, 0.1093, 0.9872], ["Si", 0.4982, 0.2644, 0.8902], ["O", 0.8657, 0.4879, 0.7348], ["O", 0.0523, 0.4624, 0.6469], ["Ti", 0.1484, 0.347, 0.9229], ["Ti", 0.1685, 0.3838, 0.5424], ["O", 0.6174, 0.5612, 0.9662], ["O", 0.2751, 0.3469, 0.6766], ["O", 0.1962, 0.9418, 0.7631], ["Ti", 0.8563, 0.8587, 0.9278], ["O", 0.401, 0.3665, 0.8737], ["O", 0.7416, 0.5064, 0.5217], ["O", 0.5028, 0.2762, 0.942], ["O", 0.865, 0.6633, 0.8882], ["O", 0.6747, 0.1552, 0.6219], ["Si", 0.3253, 0.7618, 0.6663], ["O", 0.827, 0.4628, 0.9484], ["O", 0.9172, 0.7844, 0.802], ["Ti", 0.8245, 0.9872, 0.8199], ["O", 0.732, 0.8814, 0.6118], ["O", 0.4516, 0.7552, 0.6406], ["O", 0.4277, 0.9854, 0.7941], ["O", 0.3724, 0.8711, 0.0145]]}, "structure_after_r2scan": {"lattice_angstrom": [[11.106, 0.0, 0.0], [0.0, 11.106, 0.0], [0.0, 0.0, 31.459]], "sites_fractional": [["Si", 0.9815, 0.9693, 0.4378], ["Ge", 0.2573, 0.2803, 0.4429], ["Si", 0.0161, 0.5162, 0.44], ["Ge", 0.2265, 0.7249, 0.4368], ["Si", 0.5271, 0.023, 0.4411], ["Ge", 0.7374, 0.2336, 0.4406], ["Si", 0.4791, 0.4763, 0.4411], ["Ge", 0.7618, 0.7761, 0.4358], ["Si", 0.1192, 0.3798, 0.3959], ["Ge", 0.3726, 0.1249, 0.4023], ["Si", 0.1187, 0.8692, 0.3946], ["Ge", 0.3816, 0.6212, 0.3969], ["Si", 0.6199, 0.373, 0.3984], ["Ge", 0.8854, 0.1255, 0.3983], ["Si", 0.6181, 0.8826, 0.3948], ["Ge", 0.8741, 0.6224, 0.3979], ["Si", 0.0036, 0.2503, 0.3529], ["Ge", 0.2475, 0.0009, 0.3544], ["Si", 0.9985, 0.7446, 0.3518], ["Ge", 0.2481, 0.5011, 0.3521], ["Si", 0.4985, 0.2469, 0.3544], ["Ge", 0.7505, 0.0045, 0.3526], ["Si", 0.5017, 0.7502, 0.3529], ["Ge", 0.744, 0.4983, 0.3537], ["Si", 0.1223, 0.125, 0.3089], ["Ge", 0.3778, 0.375, 0.3089], ["Si", 0.1223, 0.625, 0.3089], ["Ge", 0.3778, 0.875, 0.3089], ["Si", 0.6223, 0.125, 0.3089], ["Ge", 0.8778, 0.375, 0.3089], ["Si", 0.6223, 0.625, 0.3089], ["Ge", 0.8778, 0.875, 0.3089], ["Si", 0.0027, 0.0, 0.2648], ["Ge", 0.2472, 0.25, 0.2648], ["Si", 0.0027, 0.5, 0.2648], ["Ge", 0.2472, 0.75, 0.2648], ["Si", 0.5027, 0.0, 0.2648], ["Ge", 0.7472, 0.25, 0.2648], ["Si", 0.5027, 0.5, 0.2648], ["Ge", 0.7472, 0.75, 0.2648], ["Si", 0.1223, 0.375, 0.2206], ["Ge", 0.3778, 0.125, 0.2206], ["Si", 0.1223, 0.875, 0.2206], ["Ge", 0.3778, 0.625, 0.2206], ["Si", 0.6223, 0.375, 0.2206], ["Ge", 0.8778, 0.125, 0.2206], ["Si", 0.6223, 0.875, 0.2206], ["Ge", 0.8778, 0.625, 0.2206], ["Si", 0.0027, 0.25, 0.1765], ["Ge", 0.2472, 0.0, 0.1765], ["Si", 0.0027, 0.75, 0.1765], ["Ge", 0.2472, 0.5, 0.1765], ["Si", 0.5027, 0.25, 0.1765], ["Ge", 0.7472, 0.0, 0.1765], ["Si", 0.5027, 0.75, 0.1765], ["Ge", 0.7472, 0.5, 0.1765], ["Si", 0.1223, 0.125, 0.1324], ["Ge", 0.3778, 0.375, 0.1324], ["Si", 0.1223, 0.625, 0.1324], ["Ge", 0.3778, 0.875, 0.1324], ["Si", 0.6223, 0.125, 0.1324], ["Ge", 0.8778, 0.375, 0.1324], ["Si", 0.6223, 0.625, 0.1324], ["Ge", 0.8778, 0.875, 0.1324], ["Si", 0.9985, 0.0039, 0.0891], ["Ge", 0.2523, 0.2491, 0.0885], ["Si", 0.9971, 0.5014, 0.0878], ["Ge", 0.2516, 0.7431, 0.0893], ["Si", 0.5032, 0.0037, 0.0866], ["Ge", 0.7435, 0.2543, 0.0893], ["Si", 0.5053, 0.4946, 0.0869], ["Ge", 0.7514, 0.747, 0.0875], ["Si", 0.1216, 0.3722, 0.0477], ["Ge", 0.3812, 0.1358, 0.0395], ["Si", 0.1157, 0.8684, 0.0497], ["Ge", 0.3846, 0.6181, 0.0428], ["Si", 0.6192, 0.3663, 0.0407], ["Ge", 0.8793, 0.14, 0.0462], ["Si", 0.6279, 0.8724, 0.0443], ["Ge", 0.8783, 0.6267, 0.0397], ["Si", 0.0242, 0.2369, 0.0015], ["Ge", 0.2585, 0.976, 0.0103], ["Si", 0.0329, 0.7325, 0.0008], ["Ge", 0.2289, 0.5118, 0.0039], ["Si", 0.5301, 0.2253, 0.9914], ["Ge", 0.74, 0.0233, 0.0064], ["Si", 0.4774, 0.7758, 0.004], ["Ge", 0.7426, 0.4948, 0.9978], ["O", 0.0123, 0.384, 0.5614], ["O", 0.7382, 0.3053, 0.7728], ["O", 0.0126, 0.7758, 0.6182], ["Ti", 0.2923, 0.1779, 0.673], ["Ti", 0.1937, 0.4726, 0.6765], ["O", 0.4903, 0.7599, 0.9529], ["O", 0.5552, 0.0908, 0.7303], ["O", 0.0292, 0.5117, 0.7981], ["O", 0.056, 0.4695, 0.8936], ["O", 0.7205, 0.8426, 0.803], ["O", 0.4883, 0.9088, 0.5763], ["Ti", 0.533, 0.0269, 0.5383], ["O", 0.7918, 0.2731, 0.4923], ["O", 0.3768, 0.3817, 0.4558], ["Ti", 0.6372, 0.6219, 0.5195], ["Ti", 0.1973, 0.5804, 0.7796], ["Ti", 0.8921, 0.4758, 0.9055], ["O", 0.1457, 0.1088, 0.6722], ["Ti", 0.9622, 0.0915, 0.6858], ["O", 0.1411, 0.4584, 0.7317], ["O", 0.9856, 0.2545, 0.7086], ["O", 0.055, 0.006, 0.4804], ["O", 0.5902, 0.8568, 0.73], ["O", 0.7126, 0.0976, 0.8017], ["Ti", 0.7932, 0.0464, 0.5935], ["O", 0.7809, 0.7068, 0.739], ["Ti", 0.5327, 0.7622, 0.5916], ["O", 0.4814, 0.4535, 0.8037], ["O", 0.3512, 0.5812, 0.7553], ["O", 0.113, 0.619, 0.4525], ["Ti", 0.3625, 0.0934, 0.8258], ["O", 0.87, 0.8851, 0.4531], ["O", 0.4827, 0.9671, 0.4859], ["O", 0.6885, 0.0289, 0.5453], ["Ti", 0.9122, 0.4467, 0.6161], ["Ti", 0.78, 0.7093, 0.8472], ["O", 0.5648, 0.6729, 0.7792], ["Ti", 0.6999, 0.1537, 0.7408], ["O", 0.8829, 0.5884, 0.5968], ["O", 0.8713, 0.3762, 0.8567], ["O", 0.6251, 0.1172, 0.9851], ["Si", 0.4176, 0.2514, 0.5892], ["O", 0.0582, 0.0479, 0.9023], ["O", 0.2059, 0.0571, 0.8339], ["Ti", 0.624, 0.6917, 0.9306], ["O", 0.2354, 0.9657, 0.9537], ["O", 0.2223, 0.7165, 0.5794], ["Ti", 0.8994, 0.6293, 0.77], ["O", 0.58, 0.4922, 0.7283], ["O", 0.2571, 0.4426, 0.9535], ["O", 0.5264, 0.3381, 0.608], ["O", 0.6762, 0.2717, 0.6938], ["O", 0.3632, 0.2438, 0.8022], ["O", 0.8708, 0.1318, 0.8527], ["O", 0.9011, 0.1128, 0.6362], ["Ti", 0.8668, 0.7605, 0.5895], ["O", 0.3329, 0.0584, 0.7112], ["O", 0.6961, 0.7325, 0.485], ["O", 0.9261, 0.817, 0.5404], ["Si", 0.1433, 0.8197, 0.6032], ["Ti", 0.0105, 0.9596, 0.5346], ["O", 0.633, 0.6986, 0.8731], ["Ti", 0.1872, 0.9493, 0.7023], ["O", 0.2794, 0.7556, 0.4897], ["Ti", 0.3017, 0.6583, 0.534], ["O", 0.7406, 0.7845, 0.954], ["O", 0.7799, 0.4373, 0.6589], ["O", 0.233, 0.197, 0.9324], ["Ti", 0.6788, 0.3013, 0.6277], ["O", 0.3796, 0.1538, 0.626], ["Ti", 0.0566, 0.1108, 0.848], ["O", 0.0261, 0.9381, 0.6936], ["O", 0.3436, 0.8311, 0.7107], ["O", 0.2339, 0.514, 0.5253], ["O", 0.1876, 0.2737, 0.4947], ["O", 0.6815, 0.7096, 0.574], ["O", 0.0299, 0.3122, 0.9565], ["O", 0.2406, 0.4481, 0.8192], ["Ti", 0.861, 0.3876, 0.524], ["O", 0.1179, 0.2637, 0.8667], ["O", 0.1282, 0.6294, 0.9873], ["O", 0.9201, 0.0741, 0.5552], ["Ti", 0.0037, 0.3658, 0.7465], ["Ti", 0.0851, 0.8126, 0.7893], ["Si", 0.6635, 0.7704, 0.7615], ["Ti", 0.4603, 0.9586, 0.7374], ["O", 0.8287, 0.8831, 0.8736], ["O", 0.1347, 0.9363, 0.5726], ["O", 0.0133, 0.2717, 0.796], ["O", 0.991, 0.8024, 0.9581], ["O", 0.4671, 0.6631, 0.5504], ["O", 0.2647, 0.6211, 0.6705], ["O", 0.7848, 0.5858, 0.8108], ["Ti", 0.0395, 0.3911, 0.8379], ["O", 0.6313, 0.2685, 0.8672], ["O", 0.8253, 0.0071, 0.9582], ["O", 0.6271, 0.1229, 0.4545], ["O", 0.4467, 0.1228, 0.8748], ["O", 0.1972, 0.7143, 0.8133], ["O", 0.9622, 0.4509, 0.4816], ["Ti", 0.7228, 0.4171, 0.7159], ["O", 0.4652, 0.1746, 0.549], ["O", 0.2931, 0.3242, 0.5779], ["O", 0.9853, 0.9783, 0.8107], ["O", 0.5333, 0.5415, 0.4824], ["Si", 0.4938, 0.5519, 0.7655], ["Si", 0.3701, 0.3779, 0.8238], ["Ti", 0.7563, 0.2457, 0.83], ["O", 0.798, 0.3432, 0.5858], ["O", 0.2277, 0.8463, 0.6462], ["Si", 0.1525, 0.0776, 0.9405], ["O", 0.0674, 0.6906, 0.7495], ["O", 0.8245, 0.0721, 0.7217], ["O", 0.0825, 0.1073, 0.9863], ["Si", 0.4989, 0.2523, 0.8911], ["O", 0.8758, 0.4741, 0.7368], ["O", 0.0596, 0.4518, 0.6461], ["Ti", 0.1616, 0.344, 0.9232], ["Ti", 0.1728, 0.3691, 0.5408], ["O", 0.6316, 0.5595, 0.9636], ["O", 0.2902, 0.3412, 0.6777], ["O", 0.1694, 0.9248, 0.7583], ["Ti", 0.8612, 0.8715, 0.9322], ["O", 0.4046, 0.3559, 0.874], ["O", 0.7516, 0.5089, 0.5227], ["O", 0.5034, 0.2691, 0.9426], ["O", 0.8522, 0.6278, 0.8947], ["O", 0.6751, 0.146, 0.6188], ["Si", 0.3308, 0.7504, 0.6681], ["O", 0.8283, 0.4292, 0.9554], ["O", 0.9366, 0.7482, 0.8118], ["Ti", 0.8268, 0.9803, 0.8251], ["O", 0.7906, 0.893, 0.6127], ["O", 0.4554, 0.736, 0.6423], ["O", 0.4275, 0.9753, 0.7928], ["O", 0.3779, 0.8738, 0.0132]]}, "definitions": "The barrier for holes is the channel's valence edge less the insulator's, and that for electrons is the insulator's conduction edge less the channel's. By our own rule, the glass's valence edge passes over one filled level for every 20 anions, which in oxides usually puts it 0.2 to 0.7 eV under the highest, and with nitrogen can put it further. Its conduction edge passes over up to as many empty levels that are spread over fewer than ten atoms.", "run_times": ["r²SCAN and HSE06 on the channel's crystal in our DFT code (8 atoms): 40 s on 16 vCPUs (AMD EPYC).", "melt, quench and vibrations of the glass with PET-MAD, 6 runs (105 atoms): 2,420 to 3,205 s each on 4 vCPUs (AMD EPYC).", "r²SCAN relaxation of the glass in our DFT code, 6 runs (105 atoms): 201 to 1,240 s each on 16 vCPUs (AMD EPYC, Intel Xeon).", "levels of the glass in our DFT code, once with HSE06 and twice with dielectric-dependent PBE0, 6 runs (105 atoms): 332 to 901 s each on 16 vCPUs (AMD EPYC, Intel Xeon).", "melt and quench of the insulator on the channel with PET-MAD, 10 runs (224 atoms): 943 to 1,345 s each on 16 vCPUs (AMD EPYC).", "r²SCAN relaxation of the stack in our DFT code, 10 runs (224 atoms): 167 to 336 s each on 16 vCPUs (AMD EPYC)."]}